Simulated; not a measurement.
{"formula": "Ce2TeS2", "space_group": "P-3m1", "property": "effective masses", "method": {"name": "r²SCAN+rVV10 without spin–orbit coupling or phonons, as the bare bands' conductivity masses, averaged over each edge's carriers at 300 K", "program": "The DFT code and BoltzTraP2 26.3.1"}, "notes": ["A carrier's mass is the harmonic mean over directions.", "The distance to the next band is the least at one k-point, among the states within 0.1 eV of the edge.", "Spin–orbit coupling on its heavy atoms can change the masses markedly.", "The moments are held in their order, which a real crystal may have lost at 300 K. Another order, even of nearly the same energy, can halve or double a heavy mass.", "Values are capped at 50 mₑ. A heavier mass is only rough, and the interpolation's noise can make it far too light.", "The remaining notes are on the crystal's structure and ground state.", "r²SCAN leaves the 4f electron of trivalent Ce at the Fermi level, which can make an insulator a metal. A partly filled 4f shell has several states in r²SCAN, and a calculation can end in one that is up to 0.1 eV per atom above the lowest.", "Beside the open 4f shell of trivalent Ce, Eu or Yb, the gap in r²SCAN+rVV10 usually opens at the 4f levels, and was 4 to 8 times too narrow in our tests on five oxides.", "r²SCAN+rVV10 can choose the wrong magnetic order, or give one to a crystal that really has none."], "caution": "Some of these results are doubtful; see the notes after them.", "values": {"electron_mass_mₑ": 7.0, "electron_masses_by_direction_mₑ": {"in the ab plane": 4.8, "along c": "over 50"}, "electron_density_of_states_mass_mₑ": 6.2, "effective_density_of_conduction_states_at_300_K_per_cm3": 3.9e+20, "distance_to_the_next_conduction_band_of_its_spin_eV": 0.11, "hole_mass_mₑ": 4.9, "hole_masses_by_direction_mₑ": {"in the ab plane": 3.4, "along c": 37}, "hole_density_of_states_mass_mₑ": 3.2, "effective_density_of_valence_states_at_300_K_per_cm3": 1.4e+20, "distance_to_the_next_valence_band_of_its_spin_eV": 0.28}, "structure": {"cell": {"a": 4.665, "c": 7.737}, "sites": [["Ce", "2d", "1/3", "2/3", 0.2661], ["Te", "1a", 0, 0, 0], ["S", "2d", "1/3", "2/3", 0.6368]], "relaxed_in": "r²SCAN+rVV10", "starting_structure": "a calculated one, made by putting other elements into a structure from the Materials Project or the Crystallography Open Database and relaxing it with the learned potential PET-OMat"}, "ground_state": {"method": "r²SCAN+rVV10", "program": "dft", "energy_above_hull_meV_per_atom": 0, "magnetic_order": "antiferromagnetic", "kind_of_order_is_decided_in_this_method": false}, "notes_on_the_results": {"notes": ["Electrons: 4.81 mₑ in the ab plane and 70 along c, with a harmonic mean of 6.98. Their density-of-states mass, with all bands and valleys, is 6.20 mₑ. At the edge's own wavevector, the next band of its spin lies 0.25 eV higher. Among the states within 0.1 eV of the edge, that vertical distance falls to about 0.11 eV.", "The gap of these bands, 0.48 eV, is well under HSE06's, 2.20, so their edges may be other states than the real ones, or have other shapes.", "The conduction band may be cerium's 4f, which r²SCAN misplaces.", "The magnetic cell is twice as large as the crystal's primitive cell. That folds the bands, so the next band can be the same one, brought from another wavevector.", "The remaining notes are on the crystal's structure and ground state.", "The magnetic order is undecided, since the states that were compared may fill their orbitals differently."], "on_the_method": {"known_error": "We have no test on magnets or on bands as narrow as its electrons' and holes', whose masses depend strongly on the functional, and whose real carriers often hop as small polarons."}}, "run_times": {"this_property": ["r²SCAN+rVV10 single point with band energies, 4 runs (10 atoms, 192 k-points, spin-polarised): from 27 s (bands at 27 k-points) to 82 s (bands at 320 k-points) on 16 vCPUs, summing to 3.5 min.", "BoltzTraP2, band interpolation and Boltzmann transport (10 atoms, 18 bands, 87 irreducible k-points): 8 s on 4 vCPUs (AMD EPYC).", "Together these used 57 vCPU-minutes."]}}